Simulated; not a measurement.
{"formula": "CrWO4", "space_group": "P2_1/c", "property": "magnetic ground state among collinear orders", "method": {"name": "r²SCAN+U (U = 1 eV on Cr and 3 eV on W)", "program": "dft", "known_error": "On oxides and halides with a U in our tests, it told rightly whether a magnet has a net moment or is an antiferromagnet in 158 of 184, missed measured ordered moments by 0.3 μB on average, and gave an order to 10 of 11 that really have none. Its competing phases and elements may have used any of our builds. Put on one zero, their energies agreed within 0.13 meV per atom in nine of ten, but about one magnetic run in fifty ended in another state."}, "notes": ["The moments are spins alone, and a site's is that within a sphere whose radius is about 0.4 of its atom's shortest bond. That holds only a third to three quarters of a 4d or 5d ion's spin.", "The values with spin–orbit coupling rest on a further run, with no atom moved and the spins started along c. All the others leave it out.", "The gap in r²SCAN+U may be too narrow, but a U on Mo or W can also open a gap in a crystal that is really a metal.", "The magnetic orders were compared without spin–orbit coupling, which is strong on W, and can change which is lowest."], "caution": "Some of these results are doubtful; see the notes after them.", "structure": {"cell": {"a": 5.51, "b": 4.559, "c": 5.533, "beta": 112.28}, "sites": [["Cr", "2a", 0, 0, 0], ["W", "2d", 0.5, 0, 0.5], ["O", "4e", 0.1564, 0.1909, 0.3491], ["O", "4e", 0.3494, 0.6994, 0.6507]], "relaxed_in": "r²SCAN+U (U = 1 eV on Cr and 3 eV on W)", "starting_structure": "a calculated one from the Alexandria database"}, "values": {"magnetic_order": "ferromagnetic", "kind_of_order_is_decided_in_this_method": true, "net_moment_μB_per_formula_unit": 4.0, "magnetisation_T": 0.72, "site_moments_μB": {"Cr": 2.5, "W": 0.52}, "with_spin_orbit": {"sizes_of_spin_moments_μB": {"Cr": 2.5, "W": 0.51}, "net_spin_moment_μB_per_formula_unit": 3.97}, "without_it_on_the_same_k_points": {"sizes_of_spin_moments_μB": {"Cr": 2.5, "W": 0.52}, "net_spin_moment_μB_per_formula_unit": 4.0}, "list_of_orders": [{"order": "parallel spins", "energy_meV_per_magnetic_atom": 0}, {"order": "spins opposed in 1/4 of the Cr–W pairs at 3.08 Å, 1/4 at 3.58 Å and none of the W–W pairs at 3.58 Å", "energy_meV_per_magnetic_atom": 13.2}, {"order": "spins opposed in half of the Cr–W pairs at 3.08 Å, none at 3.58 Å and half of the W–W pairs at 3.58 Å", "energy_meV_per_magnetic_atom": 14.3}, {"order": "spins opposed in all of the Cr–W pairs at 3.08 Å, none at 3.58 Å and all of the W–W pairs at 3.58 Å", "energy_meV_per_magnetic_atom": 32}, {"order": "Cr opposed to W (spins opposed in all of the Cr–W pairs at 3.08 Å, all at 3.58 Å and none of the W–W pairs at 3.58 Å)", "energy_meV_per_magnetic_atom": 56}]}, "ground_state": {"method": "r²SCAN+U", "program": "dft", "energy_above_hull_meV_per_atom": 34}, "notes_on_the_results": {"notes": ["By their coarse meshes of k-points, the list's energies can be several meV off.", "The crystal lies 34 meV per atom above another structure of this formula, one from the Materials Project in space group Cmmm.", "This is the lowest state found from 20 collinear starts. The list's distances and energies, per Cr or W atom, are from rougher runs with fewer k-points, on the structure relaxed from parallel spins. With the two compared states relaxed and with the full k-points, the best other state of short period (spins opposed in half of the Cr–W pairs at 3.08 Å, half at 3.58 Å and none of W–W at 3.58 Å) lies 23 meV per Cr or W atom higher. An order that turns over less often, as with two layers up and two down, or unevenly, as with one spin in four, lies closer to parallel spins, at +11.5 meV per Cr or W atom with the full k-points, but isn't counted as the best other state. At least one more order whose period is longer than the shortest in its direction lies closer too, and isn't counted either. The list leaves out further states, from +19.1 up.", "The electrons with a U may settle in several states, and this is the lowest that a search found in this cell."]}}